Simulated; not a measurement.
{"formula": "WFeNi2", "space_group": "I4/mmm", "property": "magnetic ground state among collinear orders", "method": {"name": "r²SCAN", "program": "dft", "known_error": "On metals of V to Ni other than oxides and halides in our tests, it told rightly whether a magnet has a net moment or is an antiferromagnet in 82 of 96, made strong magnets' net moments 14% too large on average, and gave moments to 13 of 22 that have no magnetic order. Its competing phases and elements may have used any of our builds. Put on one zero, their energies agreed within 0.13 meV per atom in nine of ten, but about one magnetic run in fifty ended in another state."}, "notes": ["The moments are spins alone, and a site's is that within a sphere whose radius is about 0.4 of its atom's shortest bond.", "The values with spin–orbit coupling rest on a further run, with no atom moved and the spins started along c. All the others leave it out.", "Moments that are too large can reverse the polarisation's sign, as they do in iron.", "r²SCAN puts the magnetic metals Cr, Fe and Co too low in energy beside many of their compounds, so one that has been made can seem unstable, most of all where that element is among its competing phases.", "In our tests r²SCAN made most magnetic metals' net moments too large, a few by over half. A weak moment can be several times too large, and even a large one may not be real."], "caution": "Some of these results are doubtful; see the notes after them.", "values": {"magnetic_order": "ferromagnetic", "kind_of_order_is_decided_in_this_method": true, "net_moment_μB_per_formula_unit": 1.73, "magnetisation_T": 0.42, "site_moments_μB": {"W": -0.37, "Fe": 2.53, "Ni": -0.13}, "spin_polarisation_at_fermi_level_percent": -41, "with_spin_orbit": {"sizes_of_spin_moments_μB": {"W": 0.36, "Fe": 2.52}, "net_spin_moment_μB_per_formula_unit": 1.76}, "without_it_on_the_same_k_points": {"sizes_of_spin_moments_μB": {"W": 0.37, "Fe": 2.53}, "net_spin_moment_μB_per_formula_unit": 1.73}, "list_of_orders": [{"order": "parallel spins", "energy_meV_per_magnetic_atom": 0}, {"order": "spins opposed in 1/4 of the Fe–Fe pairs at 3.61 Å, 1/4 at 4.47 Å and half at 7.33 Å", "energy_meV_per_magnetic_atom": 23}, {"order": "spins opposed in half of the Fe–Fe pairs at 3.61 Å, 1/4 at 4.47 Å and none at 7.33 Å", "energy_meV_per_magnetic_atom": 41}, {"order": "spins opposed in half of the Fe–Fe pairs at 3.61 Å, half at 4.47 Å and all at 7.33 Å", "energy_meV_per_magnetic_atom": 65}, {"order": "spins opposed in all of the Fe–Fe pairs at 3.61 Å, half at 4.47 Å and none at 7.33 Å", "energy_meV_per_magnetic_atom": 91}]}, "structure": {"cell": {"a": 3.611, "c": 7.33}, "sites": [["W", "2a", 0, 0, 0], ["Fe", "2b", 0, 0, 0.5], ["Ni", "4d", 0, 0.5, 0.25]], "relaxed_in": "r²SCAN", "starting_structure": "a calculated one from the Alexandria database"}, "ground_state": {"method": "r²SCAN", "program": "dft", "energy_above_hull_meV_per_atom": 156}, "notes_on_the_results": {"notes": ["By their coarse meshes of k-points, the list's energies can be several meV off.", "The polarisation is averaged over about 0.1 eV, and is negative since it favours the minority spin.", "The opposed moments on W are too small to count in the order's name, and over 0.5 μB they would make it ferrimagnetic.", "This is the lowest state found from ten collinear starts. The list's distances and energies, per Fe, are from rougher runs with fewer k-points, on the structure relaxed from parallel spins. With the two compared states relaxed and with the full k-points, the best other state of short period (spins opposed in half of the pairs at 3.61 Å, half at 4.47 Å and all at 7.33 Å) lies 56 meV per Fe higher. An order that turns over less often, as with two layers up and two down, or unevenly, as with one spin in four, lies closer to parallel spins, at +22 meV per Fe with the full k-points, but isn't counted as the best other state. At least one more order whose period is longer than the shortest in its direction lies closer too, and isn't counted either. The list leaves out further states, from +100 up."]}}